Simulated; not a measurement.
{"formula": "Cu3PO4", "space_group": "P-43m", "property": "Seebeck coefficient against doping and temperature", "of": {"carriers": "electrons"}, "method": {"name": "Boltzmann equation at a constant relaxation time, on HSE06's bands with spin–orbit coupling, as our own script fitted them to its levels and r²SCAN's", "program": "The DFT code and BoltzTraP2 26.3.1", "known_error": "In our tests on five undoped semimetals at 300 K, it had the wrong sign in two, and missed the measured coefficients by 8 to 79 μV/K, while it gave another, Fe₂VAl, a false gap of about 1 eV. In later tests with the DFT code on ScAs and WSi₂, whose bands overlap by over 1 eV, it had the right signs, and missed their small coefficients by up to 7 μV/K. Our only test on a doped crystal whose bands overlap by over 0.1 eV in r²SCAN was Cu₃SbSe₄, which is really a semiconductor, and there it missed measured coefficients by up to 370 μV/K."}, "notes": ["BoltzTraP2 interpolated the bands from 62 k-points that symmetry leaves distinct, and misses further points near the edges by about 1 meV.", "Each mass is that of one parabolic band with as many electrons and the same conductivity or Seebeck coefficient. Those are of the electrons alone, and count the undoped crystal's own among them.", "While one sign of carrier conducts, the coefficient depends on how the relaxation time changes with energy, and not on its length. The second set of values has scattering in proportion to the density of states, which in doped crystals missed measurements by more, nearly always falling short, and sometimes had the wrong sign.", "The highest power factor is sought among the dopings of 10¹⁷ to 10²¹ per cm³ that give the coefficient the carriers' own sign, and leave the Fermi level within 0.5 eV of the gap.", "Doping only moves the Fermi level in the static crystal's bands, which is crude at 10²¹ per cm³. Phonon drag and polarons are left out, and whether the crystal can be so doped or so heated isn't calculated.", "The remaining notes are on the crystal's structure and ground state.", "r²SCAN binds monovalent Cu in oxides too weakly against divalent Cu and the metal, by about 0.1 eV for each Cu atom in our test against measurement. So it makes Cu₂O unstable against CuO and Cu, though the real one is stable.", "r²SCAN puts Cu's and Ag's filled d levels too high, so such a compound's gap is typically 0.8 to 1.5 eV too narrow, and can close."], "caution": "Some of these results are doubtful; see the notes after them.", "values": {"net_doping_per_cm3": [1e+18, 1e+19, 1e+20, 1e+21], "seebeck_coefficient_microvolt_per_K": {"300 K": [-394, -204, -63, null], "600 K": [-483, -288, -116, null], "900 K": [-529, -340, -157, null]}, "seebeck_coefficient_with_scattering_by_density_of_states_microvolt_per_K": {"300 K": [-345, -162, -42, null], "600 K": [-436, -243, -83, null], "900 K": [-486, -293, -117, null]}, "conductivity_over_relaxation_time_1e18_per_ohm_m_s": {"300 K": [0.061, 0.6, 5.9, null], "600 K": [0.06, 0.59, 5.8, null], "900 K": [0.06, 0.58, 5.7, null]}, "undoped_seebeck_coefficient_microvolt_per_K": {"600 K": -628, "900 K": -446}, "undoped_seebeck_coefficient_with_scattering_by_density_of_states_microvolt_per_K": {"600 K": -964, "900 K": -648}, "undoped_conductivity_over_relaxation_time_1e18_per_ohm_m_s": {"600 K": 0.00013, "900 K": 0.0097}, "undoped_carriers_of_each_sign_per_cm3": {"600 K": 1800000000000000.0, "900 K": 1.4e+17}, "fermi_level_above_the_conduction_band_bottom_eV": {"300 K": [-0.05, 0.02, 0.16, null], "600 K": [-0.16, -0.03, 0.15, null], "900 K": [-0.29, -0.1, 0.13, null]}, "conductivity_mass_in_electron_masses": {"300 K": [0.46, 0.47, 0.48, null], "600 K": [0.47, 0.47, 0.48, null], "900 K": [0.48, 0.48, 0.49, null]}, "seebeck_mass_in_electron_masses": {"300 K": [0.46, 0.46, 0.47, null], "600 K": [0.46, 0.46, 0.47, null], "900 K": [0.46, 0.47, 0.47, null]}, "highest_power_factor_over_relaxation_time_1e10_W_per_m_K2_s": {"300 K": 2.8, "600 K": 7.9, "900 K": 14}, "doping_at_that_power_factor_per_cm3": {"300 K": 3e+19, "600 K": 8e+19, "900 K": 1e+20}, "seebeck_coefficient_at_that_power_factor_microvolt_per_K": {"300 K": -130, "600 K": -131, "900 K": -134}, "gap_of_these_bands_eV": 1.15}, "structure": {"cell": {"a": 4.471}, "sites": [["Cu", "3c", 0, 0.5, 0.5], ["P", "1a", 0, 0, 0], ["O", "4e", 0.1997, 0.1997, 0.1997]], "relaxed_in": "r²SCAN", "starting_structure": "a calculated one from the Open Quantum Materials Database"}, "ground_state": {"method": "r²SCAN", "program": "dft", "energy_above_hull_meV_per_atom": 172, "magnetic_order": "none"}, "notes_on_the_results": {"notes": ["The bands are r²SCAN's, corrected by a fit to HSE06's own levels at 46 k-points. Near the edges the fit misses a point that is left out of it by about 1 meV, on average.", "The bands have a gap of 1.15 eV, against an overlap of 0.39 eV in r²SCAN with spin–orbit coupling.", "Within 0.3 eV of their bottom, the conduction bands have minima at Γ (one valley).", "If the real crystal has a gap, even HSE06 may leave it too narrow or closed, since the structure was relaxed without one, which can move the bonds that set it.", "The undoped values hang on the gap, and the coefficient above all on the assumption that electrons and holes have the same relaxation time. At 600 K they hold only for a perfect crystal, since a real one's defects can outnumber so few carriers. At 600 K the coefficient can be tens of μV/K off, since the sums count no state over 18 kT from the Fermi level. At 300 K the gap is too wide for the sums to give them.", "A null Seebeck coefficient at one doping is where the Fermi level would lie over 0.5 eV beyond the gap, which wasn't calculated."]}, "run_times": {"this_property": ["r²SCAN+SOC single point with band energies, 5 runs (8 atoms, 9×9×9 k-mesh): from 7 s (bands at 8 k-points) to 17 s (bands at 111 k-points) on 16 vCPUs, summing to 63 s.", "Gaussian-process model of a hybrid's correction to the bands, 3 runs: 2 s each on 4 vCPUs (Intel Xeon), summing to 6 s.", "HSE06+SOC single point with band energies, 2 runs (8 atoms, 54 k-points, light settings): 37 s (bands at 17 k-points) and 48 s (bands at 21 k-points) on 16 vCPUs (AMD EPYC).", "BoltzTraP2, band interpolation and Boltzmann transport (8 atoms, 16 bands, 62 irreducible k-points): 12 s on 4 vCPUs (Intel Xeon).", "BoltzTraP2, band interpolation and search for valleys (8 atoms, 16 bands, 62 irreducible k-points): 2 s on 4 vCPUs (Intel Xeon).", "Together these used 41 vCPU-minutes."]}}